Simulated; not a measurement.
{"material": "amorphous La₂O₃", "defect": "Yb in place of La", "method": "These results are calculated by density functional theory, in the hybrid HSE06 unless a key names another functional. The film is modelled by 6 periodic cells, with no surface, which were chosen from 9 for a low energy and a wide gap. First the learned potential PET-MAD-S 1.6 quenched them from the melt at about 400 K/ps, with springs to keep hot anions from pairing. r²SCAN then aged each by keeping whichever of over 100 local disturbances lowered it, and r²SCAN+rVV10 relaxed it to zero stress. Plain r²SCAN then relaxed its atoms once more. Each site is a random La atom of a cell. The film only relaxes about the defect, and isn't melted or annealed with it, so an impurity that was there during growth may be bonded otherwise. Our plane-wave PAW DFT code relaxed each charge at fixed volume and spin, first in r²SCAN (500 eV) from distorted starts and from the neighbouring charges' structures, and then in HSE06 (450 eV) from the best of those, at Γ. Spin–orbit coupling and zero-point motion are left out. Charged cells have Kumagai and Oba's correction, and vertical levels that of Gake et al., both in our own code, with the film's dielectric constants from perturbation theory in r²SCAN, at Γ in one to three of its cells.", "known_error": "In our tests, mostly on vacancies, H and main-group guests in oxides and nitrides, a site's thermodynamic level in HSE06 moved by 0.05 eV in VASP at the same structures (root mean square), by 0.2 in a cell four times as large, and by 0.2 with 60% more starts, which moved a mean of six sites by 0.1. Most hardly moved, and a few by 1 eV or more. Those starts moved HSE06's vertical levels by 0.4 eV, and formation energies in both HSE06 and r²SCAN by 0.2, apart from two sites in Si₃N₄. Where we compared them, HSE06's gaps of such cells lay from about 1.5 eV under measured ones (SiO₂ and AlN) to about 1 over (Nb₂O₅), so whether a level near an edge is in a real film's gap isn't settled.", "check_against_measurements": "In HSE06, eleven vertical levels in amorphous oxides were 0.9 eV from measured absorption, photoemission and detrapping energies (root mean square), which misses our bar of 0.6, though an absorption also has the attraction that these leave out. The error in a change was 1.2 eV, against 2.1 for predicting none. HSE06's thermodynamic levels in two silicate glasses failed against redox potentials in melts: under 80% of pairs were in order, and changes were worse than predicting none. A melt compensates each charge and these cells don't, and the errors follow the defect's charge, by about 1 eV for each unit.", "warnings": ["Where a relaxed state has an unpaired hole on the film's anions, its spin was only tried parallel to the 4f shell's."], "definitions": "A level is the Fermi level at which two relaxed charges are equal in energy, whatever barrier lies between them. A vertical level keeps the atoms of its first charge, and has no attraction between electron and hole. Each method's edges are its own highest filled and lowest empty levels of the same cell with nothing added. They can be tail states, and they and the film's own traps can lie on the miscoordinated atoms that a fast quench leaves. U is the level at which a charge gains an electron less that at which it loses one. It is given only at sites where every carrier is on or beside the defect, and the spin on the Yb changes in both steps with no bond between anions made or broken, so its mean needn't be the difference of the mean levels. A carrier counts as spread if under about half of it lies in a sphere of 15 atoms' volume. So small a cell can't hold a shallow, hydrogen-like state. A state with no unpaired electron is spin-restricted. Each method has its own state of each charge, which is the lowest that it found, except that one with a spread carrier has to be 0.7 eV lower to count, and one with a carrier trapped elsewhere 0.5 eV. Charges that weren't tried can be lower, as the film itself can trap further carriers. A bond is any contact within 0.45 Å of the covalent radii's sum that no third atom bridges at over 80°. Formation energies have the Fermi level at the method's own valence edge, and exchange atoms with fcc Yb and double hcp La. They leave out what the glass itself gained, where undoing the defect shows a gain. If the Yb held all the change, its formal valence would be the charge plus 3. An atom's spin or share is that in its Voronoi cell.", "charges_tried": ["+1", "0", "−1"], "site": "3 of 6", "place_angstrom": [10.39, 3.1, 8.25], "bonds_of_the_La_that_was_there_in_r2scan": "O at 2.31, O at 2.39, O at 2.39, O at 2.48, O at 2.57, O at 2.95 Å", "the_host_cells_atoms_by_number_of_bonds_in_r2scan": {"La": {"5": 4, "6": 26, "7": 11, "8": 1}, "O": {"3": 3, "4": 49, "5": 10, "6": 1}}, "structure_before_relaxing_made_from_the_r2scan_host": {"lattice_angstrom": [[12.016, 0.162, -0.108], [0.164, 12.496, -0.089], [-0.107, -0.09, 12.37]], "positions_angstrom": {"La1": [8.09, 1.04, 2.44], "La2": [10.42, 8.41, 5.29], "La3": [-0.1, 2.39, 2.33], "La4": [3.98, 11.62, 10.92], "La5": [6.99, 3.82, 8.95], "La6": [6.84, 1.63, 11.67], "La7": [10.46, 0.33, 5.22], "La8": [6.87, 6.96, 11.58], "La9": [8.24, 8.17, 2.29], "La10": [6.95, 2.65, 5.37], "La11": [9.88, 7.03, 9.17], "La12": [1.73, 8.96, 7.64], "La13": [0.61, 5.46, 6.5], "La14": [4.09, 5.59, 7.23], "La15": [5.44, 10.59, 2.0], "La16": [4.31, 4.54, 11.42], "La17": [10.5, 10.83, 1.85], "La18": [5.06, 8.24, 4.88], "La19": [2.74, 5.06, 3.24], "La20": [1.53, 2.1, 5.25], "La21": [10.28, 0.56, 11.14], "La22": [1.36, 2.12, 11.33], "La23": [0.82, 9.83, 11.17], "La24": [10.09, 4.97, 3.71], "La25": [1.81, 8.53, 3.94], "La26": [7.29, 0.26, 8.06], "La27": [10.23, 10.38, 8.37], "La28": [7.69, 10.49, 11.68], "La29": [0.91, -0.04, 8.38], "La30": [6.61, 9.13, 8.41], "La31": [4.17, 1.62, 1.96], "La32": [3.94, 2.12, 8.11], "La33": [3.46, 7.8, 0.71], "La34": [1.84, 11.6, 1.88], "La35": [6.62, 4.45, 1.97], "La36": [7.77, 6.21, 6.21], "La37": [7.89, 10.69, 4.97], "La38": [4.38, 11.75, 5.57], "La39": [9.56, 4.2, 12.11], "La40": [11.58, 7.22, 1.03], "La41": [1.01, 6.06, 10.17], "O42": [9.82, 9.05, 0.65], "O43": [1.26, 7.61, 11.94], "O44": [11.86, 8.51, 9.18], "O45": [8.92, 2.59, 10.29], "O46": [5.72, 7.41, 7.06], "O47": [6.34, 10.86, 6.94], "O48": [0.58, 9.56, 2.28], "O49": [10.22, 6.06, 5.81], "O50": [6.15, 2.35, 3.12], "O51": [3.91, 8.79, 2.81], "O52": [0.32, 0.38, 3.64], "O53": [2.62, 3.73, 6.58], "O54": [11.26, 2.4, 12.38], "O55": [11.62, 11.53, 9.78], "O56": [3.37, 6.47, 4.98], "O57": [8.02, 0.51, 4.67], "O58": [4.53, 4.22, 9.1], "O59": [2.13, 6.62, 8.14], "O60": [2.72, 0.95, 9.76], "O61": [5.93, 1.59, 9.54], "O62": [8.09, 8.43, 10.17], "O63": [5.25, 2.86, 0.33], "O64": [6.81, 4.64, 11.18], "O65": [5.87, 10.48, 10.16], "O66": [5.72, 10.38, 4.26], "O67": [11.59, 5.16, 8.44], "O68": [8.32, 2.35, 7.31], "O69": [7.88, 10.73, 2.4], "O70": [11.08, 4.86, 1.6], "O71": [0.34, 4.13, 4.52], "O72": [11.8, 1.82, 9.55], "O73": [8.12, 6.11, 1.14], "O74": [1.67, 6.81, 2.33], "O75": [3.26, 9.58, 5.79], "O76": [7.74, 4.77, 4.2], "O77": [6.17, 4.46, 6.73], "O78": [0.59, 7.74, 5.82], "O79": [8.89, 12.37, 12.69], "O80": [10.71, 6.13, 11.22], "O81": [5.46, 1.21, 6.56], "O82": [3.86, 12.18, 3.16], "O83": [8.54, 5.4, 8.36], "O84": [1.99, 4.29, 11.29], "O85": [2.57, 0.61, 6.73], "O86": [9.27, 11.73, 6.82], "O87": [14.35, 10.63, 9.37], "O88": [2.57, 0.74, 0.43], "O89": [5.75, -0.14, 0.42], "O90": [3.02, 10.16, 12.54], "O91": [4.43, 5.47, 1.65], "O92": [7.6, 8.12, 4.58], "O93": [12.02, 11.83, 0.25], "O94": [8.65, 11.66, 9.81], "O95": [4.6, 6.82, 11.29], "O96": [10.21, 10.54, 4.2], "O97": [9.96, 2.22, 3.42], "O98": [6.44, 8.77, 0.72], "O99": [10.35, 7.37, 3.17], "O100": [0.09, 10.6, 7.09], "O101": [2.34, 2.74, 2.95], "O102": [8.15, 2.97, 0.99], "O103": [11.69, 1.76, 6.62], "O104": [8.92, 8.48, 7.31], "Yb105": [10.39, 3.1, 8.25]}}, "gap_in_hse06_ev": 4.67, "gap_in_r2scan_ev": 3.67, "levels": [{"charges": "+1/0", "above_valence_edge_in_hse06_ev": 0.75, "below_conduction_edge_in_hse06_ev": 3.92, "above_valence_edge_in_r2scan_ev": 0.11, "notes_on_hse06": ["Here a carrier lies mainly on the film's atoms beyond the defect's first neighbours at charge +1, in a trap that the film has anyway or that the defect made."]}, {"charges": "0/−1", "above_valence_edge_in_hse06_ev": 3.89, "below_conduction_edge_in_hse06_ev": 0.78, "above_valence_edge_in_r2scan_ev": 2.63}], "vertical_levels": [{"from_charge": "0", "to_charge": "−1", "above_valence_edge_in_hse06_ev": 5.1, "below_conduction_edge_in_hse06_ev": -0.43, "notes_on_hse06": ["Here it lies within the conduction band."]}, {"from_charge": "−1", "to_charge": "0", "above_valence_edge_in_hse06_ev": 2.5, "below_conduction_edge_in_hse06_ev": 2.17}], "states_in_hse06": [{"charge": "+1", "unpaired_electrons": 2, "carriers": "some trapped elsewhere in the film", "lowest_of_the_charges_tried_at_fermi_levels": "below 0.75 eV", "formation_energy_in_r2scan_ev": 0.85, "correction_included_in_hse06_ev": 0.03, "bonds_of_the_added_Yb": "O at 2.14, O at 2.21, O at 2.26, O at 2.28, O at 2.29 Å", "atoms_with_most_spin": [{"atom": "Yb105", "spin": 0.99}, {"atom": "O69", "spin": 0.7, "from_the_added_atom_angstrom": 7.9, "bonds": "La at 2.63, La at 2.65, La at 2.66, La at 2.87, La at 3.04, La at 3.04 Å"}, {"atom": "O79", "spin": 0.27, "from_the_added_atom_angstrom": 5.8, "bonds": "La at 2.45, La at 2.46, La at 2.50, La at 2.60, La at 2.99 Å"}], "other_minima": [{"uncorrected_energy_over_this_in_hse06_ev": 0.52, "unpaired_electrons": 2}], "unpaired_electrons_tried_in_either_method": [2], "starts": {"HSE06": 4, "r²SCAN": 10}, "failed_starts_in_either_method": {"It passed its time limit.": 1}, "largest_force_ev_per_angstrom": 0.035, "relaxed_positions_of_atoms_that_moved_over_0.15_angstrom": {"La1": [8.2, 1.18, 2.48], "La3": [0.09, 2.4, 2.3], "La4": [4.07, 11.38, 10.71], "La8": [6.91, 6.92, 11.42], "La13": [0.47, 5.4, 6.62], "La15": [5.33, 10.61, 1.86], "La20": [1.51, 2.15, 5.4], "La30": [6.74, 9.01, 8.3], "La31": [4.08, 1.74, 2.1], "La41": [0.87, 6.0, 10.21], "O42": [9.85, 8.98, 0.78], "O45": [9.08, 2.73, 10.18], "O48": [0.6, 9.63, 2.45], "O62": [8.28, 8.58, 10.16], "O63": [5.11, 2.77, 0.29], "O65": [5.88, 10.25, 10.02], "O66": [5.83, 10.49, 4.1], "O67": [11.31, 4.89, 8.47], "O68": [8.45, 2.51, 7.35], "O69": [7.92, 11.09, 2.19], "O79": [8.88, 12.25, 12.82], "O83": [7.82, 6.09, 8.66], "O88": [2.02, 1.25, 0.98], "O89": [5.69, -0.3, 0.12], "O94": [8.64, 11.82, 9.82], "O98": [6.59, 8.85, 0.63], "O101": [2.48, 2.84, 3.32], "Yb105": [10.46, 2.86, 8.35]}}, {"charge": "0", "unpaired_electrons": 1, "carriers": "on or beside the defect", "lowest_of_the_charges_tried_at_fermi_levels": "above 0.75 eV and below 3.89 eV", "formation_energy_in_r2scan_ev": 0.96, "bonds_of_the_added_Yb": "O at 2.14, O at 2.21, O at 2.27, O at 2.27, O at 2.28 Å", "atoms_with_most_spin": [{"atom": "Yb105", "spin": 0.99}], "unpaired_electrons_tried_in_either_method": [1], "starts": {"HSE06": 4, "r²SCAN": 12}, "failed_starts_in_either_method": {"It passed its time limit.": 1}, "largest_force_ev_per_angstrom": 0.01, "relaxed_positions_of_atoms_that_moved_over_0.15_angstrom": {"La1": [8.2, 1.15, 2.43], "La3": [0.09, 2.4, 2.31], "La4": [4.06, 11.37, 10.76], "La8": [6.91, 6.93, 11.43], "La13": [0.48, 5.41, 6.61], "La20": [1.52, 2.16, 5.4], "La30": [6.75, 9.05, 8.31], "La31": [4.09, 1.72, 2.11], "O45": [9.1, 2.76, 10.16], "O48": [0.56, 9.63, 2.46], "O53": [2.59, 3.75, 6.73], "O60": [2.79, 0.86, 9.87], "O62": [8.28, 8.59, 10.17], "O63": [5.11, 2.76, 0.3], "O65": [5.88, 10.27, 10.06], "O67": [11.33, 4.91, 8.46], "O68": [8.47, 2.52, 7.33], "O83": [7.85, 6.06, 8.65], "O88": [2.03, 1.23, 0.98], "O89": [5.72, -0.3, 0.19], "O98": [6.53, 8.81, 0.6], "O101": [2.51, 2.85, 3.32], "Yb105": [10.47, 2.88, 8.34]}}, {"charge": "−1", "unpaired_electrons": 0, "carriers": "on or beside the defect", "lowest_of_the_charges_tried_at_fermi_levels": "above 3.89 eV", "formation_energy_in_r2scan_ev": 3.59, "correction_included_in_hse06_ev": 0.09, "bonds_of_the_added_Yb": "O at 2.25, O at 2.39, O at 2.40, O at 2.41, O at 2.65 Å", "other_minima": [{"uncorrected_energy_over_this_in_hse06_ev": 0.06, "unpaired_electrons": 0}], "unpaired_electrons_tried_in_either_method": [0], "starts": {"HSE06": 2, "r²SCAN": 11}, "largest_force_ev_per_angstrom": 0.036, "relaxed_positions_of_atoms_that_moved_over_0.15_angstrom": {"La1": [8.2, 1.16, 2.44], "La3": [0.1, 2.38, 2.3], "La4": [4.08, 11.4, 10.76], "La8": [6.91, 6.94, 11.43], "La30": [6.75, 9.06, 8.31], "La31": [4.11, 1.71, 2.08], "O48": [0.57, 9.64, 2.47], "O53": [2.59, 3.76, 6.73], "O60": [2.8, 0.87, 9.86], "O62": [8.26, 8.59, 10.17], "O65": [5.88, 10.28, 10.05], "O67": [11.42, 5.12, 8.48], "O83": [7.89, 6.02, 8.64], "O88": [2.04, 1.22, 0.97], "O89": [5.74, -0.31, 0.19], "O98": [6.53, 8.81, 0.6], "O101": [2.52, 2.85, 3.29], "Yb105": [10.49, 2.93, 8.28]}}]}